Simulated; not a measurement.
{"formula": "Ba4O3F", "space_group": "Pm-3m", "property": "relaxed structure and formation energy", "method": {"name": "r²SCAN", "program": "dft", "known_error": "On oxides and halides in our tests, it missed measured formation enthalpies by 0.07 eV per atom and volumes by 1% on average. Its competing phases and elements may have used any of our builds. Put on one zero, their energies agreed within 0.13 meV per atom in nine of ten, but about one magnetic run in fifty ended in another state."}, "notes": ["A learned potential took the relaxation's first steps, and DFT finished it. No distortion of lower symmetry was looked for, except any that an order of spins or orbitals brings, so the crystal may be unstable against one.", "The hull is built from a list of measured and predicted phases of these elements, in the same method. Most of those were relaxed by a learned potential and then loosely by DFT, which in a few left the potential's cell as it was.", "The states at the Fermi level are averaged over about 0.1 eV.", "A label such as Ba1 counts that element's sites, in the structure's order.", "The formation energy is relative to bcc Ba, O₂ molecules and F₂ molecules.", "Our list of phases has no other structure of this formula, so none was compared."], "structure": {"cell": {"a": 5.528}, "sites": [["Ba", "1a", 0, 0, 0], ["Ba", "3c", 0, 0.5, 0.5], ["O", "3d", 0.5, 0, 0], ["F", "1b", 0.5, 0.5, 0.5]], "relaxed_in": "r²SCAN", "before_relaxation": {"source": "a calculated one from the Alexandria database", "space_group": "Pm-3m", "cell": {"a": 5.605}, "sites": [["Ba", "1a", 0, 0, 0], ["Ba", "3c", 0, 0.5, 0.5], ["O", "3d", 0.5, 0, 0], ["F", "1b", 0.5, 0.5, 0.5]]}}, "values": {"formation_energy_eV_per_atom": -2.772, "energy_above_hull_meV_per_atom": 85, "cohesive_energy_eV_per_atom": 4.97, "band_gap_eV": 0.0, "states_at_fermi_level_per_eV_per_atom": 0.24, "unenhanced_sommerfeld_coefficient_mJ_per_K2_per_mol_of_atoms": 0.55, "density_g_per_cm3": 6.06, "volume_Å3_per_atom": 21.11, "magnetic_order": "none", "dimensions_of_bonding": 3, "is_polar": false, "nearest_neighbours_Å": {"Ba–F": 2.76, "Ba–O": 2.76}, "neighbours": {"Ba1": "6 O at 2.76 Å [BaO₆ octahedron]", "Ba2": "4 O at 2.76 Å and 2 F at 2.76 Å [BaO₄F₂ octahedron]", "O": "6 Ba at 2.76 Å", "F": "6 Ba at 2.76 Å"}, "shortest_distances_of_other_pairs_Å": {"Ba–Ba": 3.91}, "lowest_mixture_of_other_formulas": [{"formula": "BaO", "space_group": "Fm-3m", "share_of_atoms": 0.625, "formation_energy_eV_per_atom": -2.759, "structure_is_from": "the Materials Project"}, {"formula": "BaF2", "space_group": "Fm-3m", "share_of_atoms": 0.188, "formation_energy_eV_per_atom": -4.183, "structure_is_from": "the Materials Project"}, {"formula": "Ba2O", "space_group": "Ibam", "share_of_atoms": 0.188, "formation_energy_eV_per_atom": -1.86, "structure_is_from": "our own calculations"}], "energy_above_that_mixture_meV_per_atom": 85}, "notes_on_the_results": {"notes": ["Through its 6 O, Ba1 shares edges with 12 Ba, and corners with 6 Ba (Ba–O–Ba 180°). Through its 4 O and 2 F, Ba2 shares edges with 12 Ba, and corners with 6 Ba (Ba–F/O–Ba 180°).", "No moments survive from a start with parallel spins."]}, "run_times": {"relaxation_and_ground_state": ["The learned potential PET-MAD, first guess at the structure, which DFT may not use (8 atoms): 9 s on 4 vCPUs (Intel Xeon).", "r²SCAN single point, 4 runs (8 atoms): from 5 s (108 k-points, spin-polarised, light settings) to 11 s (54 k-points, spin-polarised) on 4 vCPUs (AMD EPYC), summing to 29 s.", "r²SCAN relaxation (8 atoms, 256 k-points, 5 steps): 10 s on 4 vCPUs (AMD EPYC).", "r²SCAN single point with band energies (8 atoms, 256 k-points, bands at 68 k-points): 7 s on 4 vCPUs (AMD EPYC).", "Together these used 3.7 vCPU-minutes."]}}